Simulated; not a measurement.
{"formula": "TbRu2Ge2", "space_group": "I4/mmm", "property": "surface energy and work function", "of": {"face": "(0 0 1)", "terminations": ["Tb, with Ge at 1.28 Å beneath it as cut", "Ge, with 2 Ru at 1.17 Å beneath it as cut"]}, "method": {"name": "r²SCAN on a slab", "program": "our DFT code", "known_error": "In our r²SCAN tests, work functions were 0.2 eV too low on average and up to 0.7 (37 faces of 16 crystals), and five elements' mean surface energies within 21% of measurement; compounds' are untested."}, "notes": ["The surface stress is rough: in our test on one face of a metal, it went from 0.8 to 1.9 N/m with the mesh and the thickness.", "The cut breaks 22.2 Tb–Ge (3.26 Å), 22.2 Tb–Ru (3.24 Å) and 5.6 Ge–Ge (2.57 Å) bonds per nm², for the two new faces together.", "The slab's two sides differ, so its energy and stress are their means, and any pair of numbers is in the order of the terminations.", "The slab is bare and stoichiometric. A learned potential (PET-OMat) chose its cut and starting positions, from which r²SCAN relaxed it, with its middle held. A reconstruction may have been missed, and no other thickness was tried.", "The remaining notes are on the crystal's structure and ground state.", "Tb is calculated as trivalent, with its 4f electrons held in the core, so their moment and levels are left out. Its PAW file is pslibrary's, regenerated with an added f projector that was set by agreement with VASP."], "values": {"mean_surface_energy_J_per_m2": 1.36, "work_function_eV": [2.4, 4.99], "mean_tensile_surface_stress_averaged_over_directions_N_per_m": 0.4, "outer_atoms_move_out_from_slab_middle_A": [{"Tb": -0.46}, {"Ge": -0.06}]}, "structure": {"cell": {"a": 4.24, "c": 9.809}, "sites": [["Tb", "2a", 0, 0, 0], ["Ru", "4d", 0, 0.5, 0.25], ["Ge", "4e", 0, 0, 0.369]], "relaxed_in": "r²SCAN", "starting_structure": "a measured one from the Crystallography Open Database", "slab": {"atoms": 15, "thickness_A": 14.7, "surface_cell": {"a": 4.24, "b": 4.24, "gamma": 90.0}}}, "ground_state": {"method": "r²SCAN", "program": "our DFT code", "energy_above_hull_meV_per_atom": 0, "magnetic_order_without_4f_moments": "none"}, "notes_on_the_results": {"notes": ["Another cut of this face gives 1.27 J/m²."]}, "run_times": {"this_property": ["The learned potential PET-OMat, first guess at the structure, which DFT may not use (5 atoms): 8 s on 4 vCPUs (Intel Xeon).", "The learned potential PET-OMat, screening and relaxations of candidate slabs, 3 runs (at most 112 atoms): from 31 s (1 face) to 2.1 min (12 faces) on 16 vCPUs, summing to 3.4 min.", "Our DFT code, r²SCAN relaxation in a fixed cell, 5 runs (cell with vacuum): from 20 s (20 atoms, 81 k-points, 5 steps) to 87 s (30 atoms, 45 k-points, 5 steps) on 16 vCPUs, summing to 4.0 min.", "Our DFT code, r²SCAN single point, 4 runs: from 70 s to 1.9 min (both of those: 5 atoms, 2,366 k-points) on 4 vCPUs (Intel Xeon), summing to 5.8 min.", "Our DFT code, r²SCAN single point, 6 runs: from 19 s (10 atoms, 1,326 k-points) to 2.2 min (40 atoms, 78 k-points, cell with vacuum) on 16 vCPUs, summing to 5.3 min.", "Together these used 3.8 vCPU-hours.", "These runs were for 5 cuts of its faces together."]}}